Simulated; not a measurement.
{"formula": "Ti3Pd", "space_group": "Pm-3n", "property": "optical response and colour of a metal", "method": {"name": "r²SCAN", "program": "dft", "known_error": "In our tests on 21 metals, its reflectance near 633 nm missed the measured one by 4 percentage points in the median, but by 19 to 28 in copper, TiN and AuAl₂, and in an earlier test by 38 in VN."}, "notes": ["The spectrum is that of independent particles, without local fields or spin–orbit coupling. The free electrons' damping isn't calculated, but taken as 0.1 eV. The transitions between bands are smeared by 0.1 eV, and their lifetimes, which would smooth peaks and dips, are left out.", "A reflectance is a flat surface's at normal incidence, and the colour is that of its mirror reflection in daylight. They and ε are means over polarisations. The film is free-standing and has that mean ε, and the sunlight is AM1.5G. The sphere is far smaller than the wavelength, and a value for a range is a mean over photon energy.", "These are the figures of the magnetic order that is given, and can change much with that order. The plasma energy and colour can be far off if the moments are false. Its magnetic order, with its orbitals, has less symmetry than the structure, and so adds to any difference between polarisations. Domains, or warmth, would average that part out.", "The lowest plasmon is taken as the first energy at which ε₁ rises through zero with an ε₂ under 2, or under 5 if that zero is sharp. The strongest peak of energy loss can lie far higher. Over 8 eV ε₁ often grazes zero, so the plasmon can be many eV wide, and another zero could have counted. Its energy hasn't been tested against measurement."], "caution": "The crystal's structure or ground state is in some doubt; see the notes after the results.", "structure": {"cell": {"a": 5.054}, "sites": [["Ti", "6c", 0.25, 0, 0.5], ["Pd", "2a", 0, 0, 0]], "relaxed_in": "r²SCAN", "starting_structure": "a calculated one from the Materials Project"}, "values": {"unscreened_plasma_energy_of_free_electrons_eV": 3.14, "least_unscreened_plasma_energy_over_polarisations_eV": 3.04, "lowest_plasmon_eV": 10.22, "interband_onset_eV": null, "reflectance_percent": {"450 nm": 46, "550 nm": 63, "633 nm": 67, "650 nm": 67}, "permittivity_at_633_nm": {"ε1": -11, "ε2": 23}, "interband_ε2": {"0.5 eV": 75, "0.75 eV": 70, "1 eV": 65, "1.25 eV": 50, "1.5 eV": 39, "2 eV": 21, "3 eV": 10, "5 eV": 9.1}, "plasmonic_quality_−ε1/ε2_at_633_nm": 0.5, "colour_CIELAB": {"L*": 83, "a*": -3, "b*": 14, "C*": 15}, "sunlight_absorbed_by_an_opaque_piece_percent": 36, "daylight_through_a_10_nm_film_percent": 24, "absorption_of_a_small_sphere_in_water_um2_per_um3": {"400 to 700 nm": 19, "700 to 1350 nm": 3.3}, "mean_interband_ε2_from_800_to_2500_nm": 60}, "ground_state": {"method": "r²SCAN", "program": "dft", "energy_above_hull_meV_per_atom": 0, "magnetic_order": "ferrimagnetic", "kind_of_order_is_decided_in_this_method": false}, "notes_on_the_results": {"notes": ["The free electrons' plasma energy is 3.14 eV (3.3 along c, 3.0 along b and 3.0 along a). The mean ε₁ first rises through zero at 0.35 eV, but with an ε₂ of 86 that is too damped to count as a plasmon. The lowest zero that is sharp, or has little loss, is the plasmon at 10.22 eV.", "Up to 8 eV, the mean ε₂ of the transitions between bands has a local peak of 15 at 4.0 eV. It is already over 1 at 0.3 eV, the lowest energy that is looked at, so no onset is given. A clear window, in which it stays under 1 just above the plasmon, is looked for only where the plasmon lies under 5 eV.", "Between 0.5 and 5 eV, a small sphere of it in water absorbs with its most prominent peak at 2.73 eV, where its cross-section for each volume is 30 μm² per μm³ and ε is −2.2 + 9.1i for the polarisation that absorbs most. By 5 eV that cross-section has risen further, to 58. The sphere's plasmon needs ε₁ near −3.5 and a small ε₂.", "From 3.92 eV to 3.97 eV, ε₁ is negative for one polarisation and positive for another. But to count as hyperbolic it has to be larger in size than ε₂ in both, and no such range is 0.05 eV wide. Within that stretch it comes nearest at 3.95 eV, where ε is −0.39 + 15i along c and 0.29 + 15i along b.", "The remaining notes are on the crystal's structure and ground state.", "The magnetic order is undecided, since the lowest states are too close to rank with confidence. DFT often gives a metal weak moments that the real one lacks, so this one's may not be real."]}, "run_times": {"this_property": ["r²SCAN single point with independent-particle optics (8 atoms, 686 k-points, 80 empty bands, spin-polarised): 22 min on 4 vCPUs (AMD EPYC)."]}}